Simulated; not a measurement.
{"formula": "Cu2ZnGeTe3.75S0.25", "space_group": "I-4", "property": "random alloy", "of": {"alloy": "Cu2ZnGe(Te1-xSx)4", "x": 0.062}, "method": {"name": "r²SCAN+rVV10 on a special quasirandom cell of 96 atoms, at 0 K and without the entropy of mixing; the gap is HSE06's without spin–orbit coupling, self-consistent on one k-point, plus what a dense mesh adds in the end members, and with degenerate band edges averaged", "program": "The DFT code, and icet 4.0 for the arrangement", "known_error": "In our tests on 80 compounds of Cu or Ag, HSE06 missed the measured gap by 0.35 eV on average, and was usually too narrow."}, "notes": ["In our tests two codes' mixing energies differed by up to 1.3 meV per atom, which here would be 0.04 eV in the interaction parameter.", "The cell holds only 3 S atoms, so it is a rough stand-in for a random alloy, above all for the bowing.", "The distances are means over each shared site's 4 nearest atoms.", "The formation energy is relative to fcc Cu, hcp Zn, diamond Ge, trigonal Te and orthorhombic S₈.", "Coordinates of k are in the reciprocal axes of the conventional cell."], "structure": {"cell": {"a": 5.947, "c": 11.834}, "sites": [["Cu", "2a", 0, 0, 0], ["Cu", "2c", 0, 0.5, 0.25], ["Zn", "2b", 0, 0, 0.5], ["Ge", "2d", 0, 0.5, 0.75], [{"Te": 0.938, "S": 0.062}, "8g", 0.2395, 0.2489, 0.1238]], "relaxed_in": "r²SCAN+rVV10", "starting_structure": "one between the relaxed Cu2ZnGeTe4 and Cu2ZnGeS4, both begun in the structure of Cu2ZnGeTe4, which is a calculated one from the Materials Project"}, "values": {"band_gap_eV": 0.6, "band_gap_with_spin_orbit_eV": 0.51, "gap_type": "indirect", "valence_top_at": "Γ", "conduction_bottom_at": "zone-boundary point k = (0.5, 0.5, 0)", "least_direct_gap_eV": 0.78, "gaps_to_the_conduction_edge_at_other_points_eV": {"zone-boundary point k = (0, 0, 1)": 0.97}, "bowing_at_this_x_eV": 0.73, "bowing_with_spin_orbit_eV": -0.23, "end_members_gaps_in_this_structure_eV": {"Cu2ZnGeTe4": 0.55, "Cu2ZnGeS4": 1.95}, "mixing_energy_meV_per_atom": 9.3, "interaction_parameter_eV_per_shared_site": 0.316, "formation_energy_eV_per_atom": -0.22, "density_g_per_cm3": 5.96, "volume_Å3_per_atom": 26.16, "volume_above_vegards_law_percent": 0.0, "mean_nearest_neighbour_distances_Å": {"Cu–Te": 2.55, "Cu–S": 2.29, "Zn–Te": 2.62, "Zn–S": 2.36, "Ge–Te": 2.63, "Ge–S": 2.34}}, "ground_state": {"method": "r²SCAN+rVV10", "program": "dft", "energy_above_hull_meV_per_atom": 25}, "notes_on_the_results": {"notes": ["The gap with spin–orbit coupling is HSE06's, less the 0.09 eV that the coupling takes from r²SCAN+rVV10's gap in this cell.", "The bowing is of the gap from Γ to zone-boundary point k = (0.5, 0.5, 0), which is 0.55 eV in Cu2ZnGeTe4 and 2.07 in Cu2ZnGeS4.", "Among measured and predicted phases the hull is of Cu3GeTe4 (I-42m), ZnTe (F-43m), GeTe (R-3m) and ZnS (F-43m), and lies 16 meV per atom below the end members in this structure, from which the mixing energy is taken.", "The structure is the supercell's average, in Cu2ZnGeTe4's symmetry, and the atoms lie up to 0.32 Å from its sites. A learned potential took the relaxation's first steps, and DFT finished it."]}, "run_times": {"this_property": ["r²SCAN+rVV10 single point, 5 runs (8 atoms): from 10 s (144 k-points, light settings) to 19 s (256 k-points) on 4 vCPUs (AMD EPYC), summing to 79 s.", "r²SCAN+rVV10 single point (8 atoms, 432 k-points): 10 s on 16 vCPUs (AMD EPYC).", "r²SCAN+rVV10 relaxation (8 atoms, 200 k-points, 5 steps): 10 s on 16 vCPUs (AMD EPYC).", "r²SCAN+rVV10 single point with band energies, 2 runs (8 atoms, 200 k-points): 15 s (bands at 162 k-points) and 30 s (bands at 476 k-points) on 16 vCPUs (AMD EPYC).", "r²SCAN+rVV10 single point with band energies (8 atoms, 200 k-points, bands at 8 k-points): 18 s on 4 vCPUs (AMD EPYC).", "r²SCAN+rVV10 single point with density of states (8 atoms, 5×5×5 k-mesh, 10×10×10 k-mesh for the density of states): 18 s on 16 vCPUs (AMD EPYC).", "r²SCAN+rVV10+SOC single point with density of states (8 atoms, 5×5×5 k-mesh, 10×10×10 k-mesh for the density of states): 77 s on 16 vCPUs (AMD EPYC).", "r²SCAN+rVV10+SOC single point with band energies (8 atoms, 5×5×5 k-mesh, bands at 8 k-points): 17 s on 16 vCPUs (AMD EPYC).", "The learned potential PET-MAD, first guess at the structure, which DFT may not use (8 atoms): 8 s on 4 vCPUs (AMD EPYC).", "r²SCAN+rVV10 single point, 4 runs (8 atoms): from 11 s to 22 s (both of those: 96 k-points) on 4 vCPUs (AMD EPYC), summing to 58 s.", "r²SCAN+rVV10 relaxation (8 atoms, 75 k-points, 4 steps): 11 s on 4 vCPUs (AMD EPYC).", "r²SCAN+rVV10 relaxation (96 atoms, 2×2×2 k-mesh, 5 steps): 2.9 min on 16 vCPUs (AMD EPYC).", "r²SCAN+rVV10 single point with band energies, 4 runs (8 atoms): from 6 s (12 k-points, bands at 3 k-points) to 15 s (75 k-points, bands at 80 k-points) on 4 vCPUs (AMD EPYC), summing to 37 s.", "r²SCAN+rVV10 single point with band energies (96 atoms, 1 k-point, bands at 4 k-points): 48 s on 16 vCPUs (AMD EPYC).", "The learned potential PET-MAD, relaxations of the shaken end members, with the choice of their supercell (96 atoms): 58 s on 4 vCPUs (AMD EPYC).", "HSE06 single point with band energies, 4 runs (8 atoms, bands at 3 k-points): from 14 s (12 k-points) to 25 s (75 k-points) on 16 vCPUs (AMD EPYC), summing to 76 s.", "icet and the learned potential PET-MAD, search for a special quasirandom structure, and its relaxation to start DFT from (96 atoms): 41 s on 4 vCPUs (AMD EPYC).", "r²SCAN+rVV10+SOC single point with band energies, 2 runs (8 atoms, 12 k-points, bands at 3 k-points): 14 to 25 s each on 4 vCPUs (AMD EPYC).", "r²SCAN+rVV10+SOC single point with band energies (96 atoms, 1 k-point, bands at 2 k-points): 3.1 min on 16 vCPUs (AMD EPYC).", "HSE06 single point with unfolded bands (96 atoms, 1 k-point, bands at 3 k-points): 57 min on 32 vCPUs (AMD EPYC).", "Together these used 34 vCPU-hours.", "Of these, the runs added for a random alloy's supercell (methods run: r²SCAN+rVV10, a learned potential, HSE06, r²SCAN+rVV10+SOC) used 33 vCPU-hours.", "A calculation may also rest on runs that weren't added for it.", "Its runs, timed or not, include those on its pure end members."]}}